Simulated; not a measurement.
{"formula": "Lu5Ni19B6", "space_group": "P6/mmm", "property": "relaxed structure and formation energy", "method": {"name": "r²SCAN", "program": "dft", "known_error": "On alloys and other crystals with few anions or none in our tests, it missed measured formation enthalpies by 0.05 eV per atom and volumes by 1.5% on average. Its competing phases and elements may have used any of our builds. Put on one zero, their energies agreed within 0.13 meV per atom in nine of ten, but about one magnetic run in fifty ended in another state."}, "notes": ["A learned potential took the relaxation's first steps, and DFT finished it. No distortion of lower symmetry was looked for, except any that an order of spins or orbitals brings, so the crystal may be unstable against one.", "The hull is built from a list of measured and predicted phases of these elements, in the same method. Most of those were relaxed by a learned potential and then loosely by DFT, which in a few left the potential's cell as it was.", "In our tests the cohesive energies of 22 transition metals missed by 0.4 eV per atom on average, and a compound carries its elements' errors in proportion.", "The states at the Fermi level are averaged over about 0.1 eV.", "A label such as Lu1 counts that element's sites, in the structure's order.", "The formation energy is relative to hcp Lu (ferromagnetic in r²SCAN, unlike the real metal; the moments lower that metal by about 25 meV per Lu atom), ferromagnetic fcc Ni and α-rhombohedral B.", "Our list of phases has no other structure of this formula, so none was compared."], "values": {"formation_energy_eV_per_atom": -0.489, "energy_above_hull_meV_per_atom": 6, "cohesive_energy_eV_per_atom": 5.4, "band_gap_eV": 0.0, "states_at_fermi_level_per_eV_per_atom": 0.47, "unenhanced_sommerfeld_coefficient_mJ_per_K2_per_mol_of_atoms": 1.1, "density_g_per_cm3": 9.81, "volume_Å3_per_atom": 11.59, "magnetic_order": "none", "dimensions_of_bonding": 3, "is_polar": false, "nearest_neighbours_Å": {"Ni–B": 2.02, "Ni–Ni": 2.44, "Lu–Ni": 2.8, "Lu–B": 2.82}, "neighbours": {"Lu1": "6 B at 2.82 Å, 12 Ni at 2.83 Å and 2 Lu at 3.40 Å", "Lu2": "18 Ni (6 at 2.82, 6 at 3.13 and 6 at 3.18 Å) and 2 Lu at 3.40 Å", "Lu3": "12 Ni (6 at 2.80 and 6 at 2.93 Å), 6 B at 2.82 Å and 2 Lu at 3.25 and 3.40 Å", "Ni1": "4 B at 2.08 Å, 4 Ni at 2.44 Å and 4 Lu at 2.93 Å", "Ni2": "9 Ni (3 at 2.44, 3 at 2.45 and 3 at 2.82 Å) and 3 Lu at 2.82 Å", "Ni3": "2 B at 2.02 Å (89° apart), 6 Ni (4 at 2.44 and 2 at 2.45 Å) and 4 Lu (2 at 2.83 and 2 at 3.13 Å) [1 more Ni at 2.88 Å]", "Ni4": "2 B at 2.03 Å (88° apart), 6 Ni at 2.44 Å and 4 Lu (2 at 2.80 and 2 at 3.18 Å) [1 more Ni at 2.99 Å]", "B1": "6 Ni at 2.02 Å and 3 Lu at 2.82 Å [BNi₆Lu₃ tricapped trigonal prism]", "B2": "6 Ni (3 at 2.03 and 3 at 2.08 Å) and 3 Lu at 2.82 Å [BNi₆Lu₃ tricapped trigonal prism]"}, "lowest_mixture_of_other_formulas": [{"formula": "LuNi4B", "space_group": "P6/mmm", "share_of_atoms": 0.902, "formation_energy_eV_per_atom": -0.483, "structure_is_from": "the Materials Project"}, {"formula": "Lu2Ni3B6", "space_group": "Cmmm", "share_of_atoms": 0.082, "formation_energy_eV_per_atom": -0.63, "structure_is_from": "the Materials Project"}, {"formula": "Lu3Ni19B10", "space_group": "C2/m", "share_of_atoms": 0.017, "formation_energy_eV_per_atom": -0.442, "structure_is_by_analogy": true}], "energy_above_that_mixture_meV_per_atom": 6}, "measured": ["Measured at an unlisted temperature: a = 4.943 Å and c = 17.161 Å (Dopovidi Akademii Nauk Ukrains'koi RSR, Seriya B: Geol., Khim., Biol. Nauki 7, 36, 1985; COD 1511622). The relaxed volume is 4.2% smaller. In the measured cell, the relaxed fractional coordinates put every atom within 0.13 Å of its measured place. One Ni atom's 2 nearest B in the measured crystal lie at a mean of 2.13 Å, and in the relaxed one the same atoms lie at a mean of 2.03 Å. Either the calculation or the measurement may be at fault, since published coordinates are often much less sure than the cell.", "Measured: volume 12.10 Å³/atom (diffraction)."], "structure": {"cell": {"a": 4.882, "c": 16.846}, "sites": [["Lu", "1a", 0, 0, 0], ["Lu", "2e", 0, 0, 0.2016], ["Lu", "2e", 0, 0, 0.4036], ["Ni", "3g", 0.5, 0, 0.5], ["Ni", "4h", "1/3", "2/3", 0.2044], ["Ni", "6i", 0.5, 0, 0.0855], ["Ni", "6i", 0.5, 0, 0.3224], ["B", "2c", "1/3", "2/3", 0], ["B", "4h", "1/3", "2/3", 0.4088]], "relaxed_in": "r²SCAN", "before_relaxation": {"source": "a measured one from the Crystallography Open Database", "space_group": "P6/mmm", "cell": {"a": 4.943, "c": 17.161}, "sites": [["Lu", "1a", 0, 0, 0], ["Lu", "2e", 0, 0, 0.204], ["Lu", "2e", 0, 0, 0.407], ["Ni", "3g", 0.5, 0, 0.5], ["Ni", "4h", "1/3", "2/3", 0.201], ["Ni", "6i", 0.5, 0, 0.082], ["Ni", "6i", 0.5, 0, 0.315], ["B", "2c", "1/3", "2/3", 0], ["B", "4h", "1/3", "2/3", 0.407]]}}, "notes_on_the_results": {"notes": ["The relaxed crystal is itself among the listed phases, one from the Materials Project, and the Materials Project or the COD lists a sample in its space group.", "No lower state came from starting with parallel spins."]}, "run_times": {"relaxation_and_ground_state": ["The learned potential PET-OMat, first guess at the structure, which DFT may not use (30 atoms): 8 s on 4 vCPUs (AMD EPYC).", "r²SCAN single point, 2 runs (30 atoms): 22 s (147 k-points, light settings) and 45 s (50 k-points, spin-polarised) on 4 vCPUs (Intel Xeon).", "r²SCAN single point, 3 runs (30 atoms): from 19 s (300 k-points) to 39 s (147 k-points, spin-polarised, light settings) on 16 vCPUs (Intel Xeon), summing to 78 s.", "r²SCAN relaxation (30 atoms, 192 k-points, 5 steps): 29 s on 16 vCPUs (Intel Xeon).", "r²SCAN single point with band energies (30 atoms, 192 k-points, bands at 78 k-points): 38 s on 16 vCPUs (Intel Xeon).", "Together these used 44 vCPU-minutes."]}}